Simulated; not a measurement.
{"formula": "Mg6AuZn2", "space_group": "P-3m1", "property": "Bader charges", "method": {"name": "r²SCAN, with Bader's analysis of the density", "program": "our DFT code", "known_error": "In our tests on over 100 crystals, our DFT code's and VASP's mean charges of an element differed by 0.01 e in the median, and by about 0.3 e at most, in perchlorates, where our DFT code's match a calculation with all the electrons."}, "notes": ["Sites are numbered by element in the order of the structure's list, and are given only where an element's atoms differ by 0.05 e or more.", "A Bader charge is not an oxidation state: in a salt it's usually smaller, and in an alloy it also counts how the atoms share the space.", "Our own script averages the atoms' charges, and gives any maximum of the density on a bond between two like atoms of a non-metal or metalloid to those atoms.", "Electrons between the atoms, as in an electride, count as an atom's unless the density has a maximum there.", "The values leave out spin–orbit coupling."], "structure": {"cell": {"a": 4.742, "c": 8.756}, "sites": [["Mg", "2c", 0, 0, 0.3086], ["Mg", "2d", "1/3", "2/3", 0.0917], ["Mg", "2d", "1/3", "2/3", 0.4423], ["Au", "1a", 0, 0, 0], ["Zn", "2d", "1/3", "2/3", 0.7582]], "relaxed_in": "r²SCAN", "starting_structure": "a calculated one from the Alexandria database"}, "values": {"mean_charges_e": {"Mg": 1.3, "Au": -2.54, "Zn": -2.62}, "charges_of_unlike_sites_e": {"Mg1": 1.37, "Mg2": 1.55, "Mg3": 0.97}, "mean_basin_volumes_Å3": {"Mg": 8.8, "Au": 37.9, "Zn": 39.8}}, "ground_state": {"method": "r²SCAN", "program": "our DFT code", "energy_above_hull_meV_per_atom": 92, "magnetic_order": "none"}, "run_times": {"this_property": ["Our DFT code, r²SCAN single point with Bader charges (9 atoms, 576 k-points): 29 s on 4 vCPUs (Intel Xeon)."]}}